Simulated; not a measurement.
{"property": "XPS core-level shifts at a defect", "host": "β-Ga₂O₃", "formula": "Ga2O3", "space_group": "C2/m", "defect": "C on a site of O next to N on a site of O", "symbol": "C_O–N_O(+1)", "charge": 1, "series": ["Core-level shifts of C in β-Ga₂O₃", "Core-level shifts of N in β-Ga₂O₃", "Core-level shifts of the host's atoms around a guest on a site of O next to N on a site of O in β-Ga₂O₃"], "method": "Every value is calculated by DFT, and not measured, in the plane-wave PAW program VASP 6.6.1. The cell has 170 sites, on a lattice from r²SCAN in our DFT code, with one mean-value k-point, a cutoff of 410 eV, a finer grid for the density than usual and the PAW files C, Ga_d_GW, N and O. The start is the lowest state of this charge in an earlier search of many sites, shapes and spins, in r²SCAN and HSE06. Its relaxation is in the meta-GGA r²SCAN, as a closed shell. That state's bonds, charges and core levels are used to choose at most three atoms, within 5.5 Å of the defect. On that structure, r²SCAN, the screened hybrid HSE06 and the GGA PBEsol give each one's binding energy as the difference of two total energies (ΔSCF), without and with a whole core hole. Its electron leaves the cell, the valence electrons relax, and the atoms and the other core electrons are held. The hole has no spin, and there is no spin–orbit coupling. Such an energy holds a constant of the PAW file, so only its shift is given, from a reference in the same supercell. Our own code aligns each cell with the perfect one by its far atoms' core levels, and takes out the potential of a charged defect's images, as Kumagai and Oba's point charges (Phys. Rev. B 89, 195205) in the crystal's calculated static permittivity. Bader charges are from critic2, with the smooth valence density summed in the whole density's basins, so they can differ from all-electron ones. The warm-ups start from neutral atoms' density, which in a charged cell draws a harmless warning from VASP's mixer (BRMIX).", "definitions": "A positive shift is to a higher binding energy. It's that between two peaks of one sample, with one Fermi level, in the limit of few defects. A defect that moves the Fermi level also moves all the peaks together, which isn't counted. A charged defect's own potential is counted, with no screening by free carriers or by a nearby defect of the other sign. The initial-state part is from the Kohn–Sham core level in the ground state, and the screening part is the rest, which is negative where the electrons screen the hole better than at the reference. The final state is the one that an SCF with a closed shell reached, and there are no satellites, widths or intensities. Few atoms lie beside a dilute defect, so a shift doesn't show that its peak could be seen. A small v is a vacancy.", "lab_check": "This method missed its lab check, whose mark was a mean miss of 25%. On 36 shifts of a host's atom with one or two known bonds changed, r²SCAN's mean miss was 0.63 eV, or 56% of the measured shifts' mean size (59% in HSE06 and 52% in PBEsol). Of the 34 that were measured at 0.3 eV or more, it gave 33 the right sign and 1 almost no shift, but it gave the smaller shift of Si–H in silicon the wrong sign. All are lines of O, C, Si, Ge or As, so no metal's line was checked, and none was measured at a lone defect in a bulk crystal. They are of the same bond at a surface, at an interface or in a film, where its strain, screening and charge differ. Our shift was too large in 13 of the 14 where our defect was charged (mostly O–H), and too small in 15 of the 22 where it was neutral. On 6 shifts between two forms of a guest, mostly in heavily doped or implanted samples, r²SCAN's mean miss was 2.55 eV (89%), with every sign right. Most of that miss is from two shifts in SiO₂ between forms of opposite charge, which it made about 2.5 times too large.", "known_error": "In our tests in r²SCAN, a cell about twice as large moved 35 shifts at 16 charged defects by a mean 0.02 eV (1.5% of their mean size) and at most 0.08, and 12 shifts at 6 neutral ones by a mean 0.04 eV (6%) and at most 0.15, at a deep defect in silicon. A cutoff of 600 eV with harder PAW files for the light elements moved 20 shifts by a mean 0.01 eV (0.7%). Like atoms' core levels in the perfect cells differ by up to 0.04 eV, and mostly by under 0.01, so a shift of under 0.1 eV means little. Searching 61 defects again, with three times the random moves, found a lower state at 7 of their 183 stable charges (4%).", "lines": [{"line": "C 1s", "atom": "C1", "which": "the defect's own C", "neighbours_in_r²SCAN": "1 N at 1.30 Å and 2 Ga at 1.96 to 2.06 Å", "Bader_charge_in_r²SCAN_e": 0.02, "against": "the line of C_i(+4) in the same crystal", "note": "With the hole in the reference the lowest empty level lies only 0.03 eV in r²SCAN above the highest filled one, at this k-point, and the far atoms feel only part of the charge that they do of a hole in the perfect crystal (50% in r²SCAN). So some charge may have fallen towards that hole, or another final state may lie close by, and this shift is less sure.", "shift_eV": {"r²SCAN": -7.41, "HSE06": -7.83}, "no_value": {"PBEsol": "Its reference gave no value. With the core hole, the far atoms feel about half of the usual charge or less, by a rough test of ours. So unless a filled defect level is only polarised, the valence band may have given the defect much of an electron, leaving a hole spread over the cell, whose energy this cell can't give."}, "agreement_between_methods": "The two methods agree on the sign. They span 0.42 eV, or 6% of their mean size.", "parts_in_r²SCAN_eV": {"initial_state": -6.52, "screening": -0.89}, "alignment_and_images_included_in_r²SCAN_eV": -0.91, "reference_sites_in_r²SCAN": [{"neighbours": "3 O at 1.29 to 1.30 Å", "Bader_charge_e": 2.3}]}, {"line": "N 1s", "atom": "N2", "which": "the defect's own N", "neighbours_in_r²SCAN": "1 C at 1.30 Å and 2 Ga at 1.93 to 2.08 Å", "Bader_charge_in_r²SCAN_e": -1.45, "against": "the line of N_O(-1) in the same crystal", "shift_eV": {"r²SCAN": 2.83, "HSE06": 2.84, "PBEsol": 2.66}, "agreement_between_methods": "The three methods agree on the sign. They span 0.18 eV, or 6% of their mean size.", "parts_in_r²SCAN_eV": {"initial_state": 2.79, "screening": 0.04}, "alignment_and_images_included_in_r²SCAN_eV": 0.6, "reference_sites_in_r²SCAN": [{"neighbours": "4 Ga at 1.85 to 1.97 Å", "Bader_charge_e": -1.59}]}, {"line": "Ga 2p", "atom": "Ga4", "which": "the Ga whose bonds the defect changes most, or one of several such, which is on or near a site of its own, 2.0 Å from the nearest part of the defect", "neighbours_in_r²SCAN": "3 O at 1.82 to 1.88 Å and 1 C at 1.96 Å", "Bader_charge_in_r²SCAN_e": 1.69, "against": "the line of Ga on the same kind of site in the perfect crystal", "shift_eV": {"r²SCAN": -0.13, "HSE06": -0.14, "PBEsol": -0.11}, "shift_from_the_mean_line_of_all_its_sites_eV": {"r²SCAN": -0.09, "HSE06": -0.09, "PBEsol": -0.04}, "agreement_between_methods": "The three methods agree on the sign. They span 0.03 eV, or 24% of their mean size.", "parts_in_r²SCAN_eV": {"initial_state": 0.21, "screening": -0.34}, "alignment_and_images_included_in_r²SCAN_eV": 0.3, "reference_sites_in_r²SCAN": [{"is_this_atom's": true, "share": 0.5, "neighbours": "4 O at 1.84 to 1.87 Å", "Bader_charge_e": 1.91, "shift_from_the_mean_eV": 0.04}, {"share": 0.5, "neighbours": "6 O at 1.94 to 2.08 Å", "Bader_charge_e": 2.0, "shift_from_the_mean_eV": -0.04}]}], "structure_in_r²SCAN": {"shape": "One C lies 0.98 Å from a 3-fold site of O, with 1 N at 1.30 Å and 2 Ga at 1.96 to 2.06 Å. One N lies 0.92 Å from a 3-fold site of O, with 1 C at 1.30 Å and 2 Ga at 1.93 to 2.08 Å. Those two atoms are 1.30 Å apart. The site of O that holds C is of kind 3 of 3, which has 3 Ga at 1.84 to 1.94 Å in the perfect crystal. The site of O that holds N is of kind 3 of 3, which has 3 Ga at 1.84 to 1.94 Å in the perfect crystal.", "largest_force_eV_per_Å": 0.02, "triplet_above_the_closed_shell_at_this_structure_and_k_point_eV": 1.49, "nearest_and_most_shifted_atoms": {"columns": "atom, x, y and z (Å from the defect's middle), Bader charge (e), and initial-state shift (eV; C 1s, Ga 2p, N 1s and O 1s) from its own site in the perfect crystal, or for one of the defect's own atoms from its reference", "rows": ["C1 -0.607 0.161 0.175 +0.02 -6.52", "N2 0.607 -0.161 -0.175 -1.45 +2.79", "Ga3 1.673 -0.698 1.336 +1.83 +0.38", "Ga4 -1.722 0.767 -1.317 +1.69 +0.21", "Ga5 -1.504 -0.805 1.755 +1.83 +0.23", "Ga6 1.437 0.868 -1.775 +1.94 +0.46", "O7 -1.228 -2.389 0.590 -1.29 +0.06", "O8 1.152 2.420 -0.627 -1.29 +0.15", "O9 0.359 -0.772 2.636 -1.31 +0.13", "O10 -0.381 0.810 -2.631 -1.31 +0.18", "O11 2.665 0.836 1.504 -1.29 +0.29", "O12 -2.729 -0.777 -1.538 -1.29 +0.22", "Ga13 1.649 2.336 1.139 +1.91 +0.30", "Ga14 -1.731 -2.289 -1.170 +1.91 +0.26", "Ga15 1.558 -2.404 -1.980 +1.95 +0.85", "Ga16 -1.635 2.438 1.974 +1.95 +0.85", "O17 1.686 -0.762 -3.094 -1.30 +0.63", "O18 -1.750 0.816 3.119 -1.30 +0.55", "O19 3.363 -2.224 -1.404 -1.29 +0.58", "O20 -3.435 2.262 1.386 -1.29 +0.59", "O21 1.691 -3.835 -3.251 -1.31 +0.51", "O22 -1.761 3.877 3.236 -1.31 +0.52"]}, "references": {"C_i(+4)": "One C lies between the sites, with 3 O at 1.29 to 1.30 Å. Of the host's other atoms, these have drawn apart: Ga–O from 1.94 to 2.81 Å and Ga–O from 1.94 to 2.80 Å.", "N_O(-1)": "One N lies on a 4-fold site of O, with 4 Ga at 1.85 to 1.97 Å. The site of O that holds N is of kind 1 of 3, which has 4 Ga at 1.87 to 2.07 Å in the perfect crystal."}, "primitive_cell_Å": ["0.0000 3.0398 0.0000", "-1.3888 0.0000 5.6410", "6.1283 -1.5199 0.0022"], "supercell_matrix": [[-2, -2, -1], [-4, 1, 0], [1, -1, -2]], "nearest_image_Å": 12.6}, "run_times": ["r²SCAN relaxation in VASP, with core levels and a triplet's single point, 3 runs (170 to 171 atoms): 1,278 to 2,735 s each on 16 vCPUs (AMD EPYC).", "r²SCAN relaxation of the perfect cell in VASP, with core levels (170 atoms): 1,010 s on 16 vCPUs (AMD EPYC).", "r²SCAN single point in VASP, and its Bader charges in critic2, 4 runs (170 to 171 atoms): 513 to 773 s each on 16 vCPUs (AMD EPYC).", "r²SCAN single points without a core hole and with each, in VASP, from a semilocal warm-up, 5 runs (170 to 171 atoms): 1,488 to 2,211 s each on 16 vCPUs (AMD EPYC).", "HSE06 single point without a core hole, in VASP, from a semilocal warm-up, 4 runs (170 to 171 atoms): 1,818 to 3,298 s each on 16 vCPUs (AMD EPYC, Intel Xeon).", "HSE06 single point with a core hole, in VASP, from a semilocal warm-up, 10 runs (170 to 171 atoms): 2,048 to 4,410 s each on 16 vCPUs (AMD EPYC, Intel Xeon).", "PBEsol single points without a core hole and with each, in VASP, from a semilocal warm-up, 5 runs (170 to 171 atoms): 427 to 1,432 s each on 16 vCPUs (AMD EPYC, Intel Xeon).", "PBEsol single point without a core hole, in VASP, from a semilocal warm-up (170 atoms): 371 s on 16 vCPUs (AMD EPYC)."]}